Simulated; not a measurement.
{"formula": "BaCu2SnSeS3", "space_group": "P1", "property": "band gap under pressure", "method": {"name": "r²SCAN+rVV10, from cells of slightly less and more volume with the shape and atoms relaxed, at 0 K", "program": "dft", "known_error": "In our tests of r²SCAN on nine mostly stiff crystals without moments, the gap's dE/d ln V was on average 1.0 eV from the measured one and its dE/dP 7 meV per GPa, though a soft crystal's error per GPa can be many times that."}, "notes": ["The slopes leave out spin–orbit coupling, which can change them.", "The remaining notes are on the crystal's structure and ground state.", "r²SCAN+rVV10 puts Cu's and Ag's filled d levels too high, so such a compound's gap is typically 0.6 to 1.1 eV too narrow, and can close."], "caution": "The crystal's structure or ground state is in some doubt; see the notes after the results.", "structure": {"cell": {"a": 6.273, "b": 6.442, "c": 6.338, "alpha": 60.68, "beta": 60.45, "gamma": 79.04}, "sites": [["Ba", "1a", 0, 0, 0], ["Cu", "1a", 0.1981, 0.6132, 0.6552], ["Cu", "1a", 0.7738, 0.3732, 0.4918], ["Sn", "1a", 0.4936, 0.4932, 0.0094], ["Se", "1a", 0.4927, 0.8483, 0.5853], ["S", "1a", 0.1379, 0.4909, 0.4174], ["S", "1a", 0.5048, 0.1598, 0.9288], ["S", "1a", 0.8502, 0.4955, 0.0648]], "relaxed_in": "r²SCAN+rVV10", "starting_structure": "a calculated one from the Open Quantum Materials Database"}, "values": {"gap_slope_with_pressure_meV_per_GPa": 50.6, "gap_slope_with_log_volume_eV": -1.94, "least_direct_gap_slope_with_log_volume_eV": -1.94, "hydrostatic_bulk_modulus_GPa": 38.5}, "ground_state": {"method": "r²SCAN+rVV10", "program": "dft", "energy_above_hull_meV_per_atom": 34, "band_gap_eV": 1.12, "band_gap_with_spin_orbit_eV": 1.12, "magnetic_order": "none"}, "notes_on_the_results": {"notes": ["With 2% less and more volume (steps of 0.02 in ln V), and the shape and atoms relaxed, the pressure changes by +0.81 and −0.73 GPa, which is a bulk modulus of 38.5 GPa. Each 1% of volume changes a by 0.24%, b by 0.51% and c by 0.14%, and the angles too.", "The r²SCAN+rVV10 gap changes by +40 meV when squeezed and by −38 meV when stretched, so dE/d ln V is −1.94 eV and dE/dP is 50.6 meV per GPa.", "The gap stays direct, so the least direct gap has nearly the same slope.", "The remaining notes are on the crystal's structure and ground state.", "The crystal's relaxation moved far from the starting structure."]}, "run_times": {"this_property": ["r²SCAN+rVV10 relaxation in a fixed cell, 11 runs (8 atoms, 6×6×6 k-mesh): from 22 s (3 steps) to 37 s (5 steps) on 16 vCPUs (AMD EPYC), summing to 5.5 min.", "r²SCAN+rVV10 single point with band energies, 3 runs (8 atoms, 4×4×4 k-mesh, bands at 106 k-points): 8 to 15 s each on 16 vCPUs (AMD EPYC), summing to 38 s.", "Together these used 98 vCPU-minutes."]}}